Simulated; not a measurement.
{"formula": "YO", "space_group": "Fddd", "property": "band gap", "method": {"name": "HSE06, without phonons or spin–orbit coupling", "program": "dft", "known_error": "In our tests HSE06 closed several narrow gaps, of up to 0.3 eV, and an optical one of 0.75 eV. A zero can also be false where the real crystal has a lower symmetry."}, "notes": ["The calculation keeps the crystal's symmetry, so it could miss a gap that needs orbitals or charges to order, or atoms to pair."], "caution": "The crystal's structure or ground state is in some doubt; see the notes after the results.", "structure": {"origin_choice": 2, "cell": {"a": 7.453, "b": 8.406, "c": 10.344}, "sites": [["Y", "16f", 0.125, 0.3338, 0.125], ["O", "16g", 0.125, 0.125, 0.2593]], "relaxed_in": "r²SCAN", "starting_structure": "a calculated one from the Alexandria database"}, "values": {"band_gap_eV": 0.0}, "ground_state": {"method": "r²SCAN", "program": "dft", "energy_above_hull_meV_per_atom": 76, "band_gap_eV": 0.0, "magnetic_order": "none"}, "notes_on_the_results": {"notes": ["The valence and conduction bands overlap, by at least 0.23 eV.", "The remaining notes are on the crystal's structure and ground state.", "The ground state's bands, in r²SCAN, touch or overlap only slightly, and that functional can close a real gap."]}, "run_times": {"this_property": ["HSE06 single point with band energies (8 atoms, 5×5×5 k-mesh, bands at 7 k-points): 19 s on 16 vCPUs (AMD EPYC)."]}}